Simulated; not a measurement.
{"formula": "Rb2CdI2Cl2", "space_group": "Ama2", "property": "refractive index and optical absorption", "method": {"name": "r²SCAN+rVV10 by independent particles, moved to HSE06's gap, without excitons, local fields, phonons or spin–orbit coupling", "program": "dft", "known_error": "In our tests on 54 crystals with direct gaps over 1.2 eV, it missed the refractive index measured below the gap by 3% on average, while Abbe numbers were about a quarter too high, and absorption near the edge was often only half the measured."}, "notes": ["The onsets rest on HSE06's gap, which is too narrow in such halides, and leave out excitons, which lower a real edge and so take back part of that error. In our tests on five, that gap lay from 1.5 eV under the measured edge of absorption to 0.3 above it.", "The remaining notes are on the crystal's structure and ground state.", "The gap of a halide in r²SCAN+rVV10 is typically 25 to 35% too narrow, by our tests.", "With spin–orbit coupling a gap in r²SCAN+rVV10 is usually too narrow, so it needn't be nearer the real one than the gap without."], "caution": "Some of these results are doubtful; see the notes after them.", "structure": {"cell": {"a": 11.286, "b": 11.296, "c": 8.233}, "sites": [["Rb", "4a", 0, 0, 0], ["Rb", "4b", 0.25, 0.1681, 0.4522], ["Cd", "4b", 0.25, 0.2828, 0.9405], ["I", "8c", 0.0508, 0.305, 0.1378], ["Cl", "4b", 0.25, 0.0804, 0.8229], ["Cl", "4b", 0.25, 0.4276, 0.7122]], "relaxed_in": "r²SCAN+rVV10", "starting_structure": "a calculated one, made by putting other elements into a structure from the Materials Project or the Crystallography Open Database and relaxing it with the learned potential PET-OMat"}, "values": {"refractive_index_at_long_wavelengths": 1.77, "electronic_permittivity": 3.14, "refractive_index_at_589_nm": 1.81, "refractive_index_at_589_nm_by_polarisation": {"along a": 1.85, "along b": 1.77, "along c": 1.82}, "birefringence_at_long_wavelengths": 0.071, "birefringence_at_589_nm": 0.085, "abbe_number": 27, "onset_of_direct_absorption_at_1_per_μm_eV": 4.54, "onset_above_band_gap_eV": 0.04, "onset_of_direct_absorption_at_10_per_μm_eV": 4.98, "direct_absorption_at_589_nm_per_μm": 0, "efficiency_of_an_ideal_solar_cell_0.5_μm_thick_by_direct_absorption_percent": 0.0}, "ground_state": {"method": "r²SCAN+rVV10", "program": "dft", "energy_above_hull_meV_per_atom": 33, "magnetic_order": "none"}, "notes_on_the_results": {"notes": ["Every transition is moved up by 0.61 eV, which makes the least direct gap 4.52 eV, as in HSE06. The band gap in HSE06 is 4.50 eV, and without phonons nothing is absorbed between the two.", "The transition across r²SCAN+rVV10's least direct gap, at Γ, is allowed: its Kane energy 2|p|²/m is 3.12 eV, as a mean over polarisations (0.00 along a, 4.4 along b and 5.0 along c). That is summed over the 2 transitions within about 0.03 eV of the lowest. Another strong transition lies only 0.04 eV higher, and isn't counted.", "The polarisations' onsets lie close together: their spread, from where one reaches 1 per μm to where all do, is 0.02 eV.", "Up to 12 eV, the mean ε₂, smoothed by 0.1 eV, has peaks of 2.4 at 6.0 eV and 4.5 at 7.5 eV.", "Spin–orbit coupling, which is left out, narrows the least direct gap by 0.28 eV, and may move the onsets by as much.", "The remaining notes are on the crystal's structure and ground state.", "The crystal lies 33 meV per atom above another structure of this formula, one from Alexandria in space group I4/mmm."]}, "run_times": {"this_property": ["HSE06 single point with band energies (14 atoms, 16 k-points, bands at 3 k-points): 25 s on 16 vCPUs (AMD EPYC).", "r²SCAN+rVV10 single point with independent-particle optics (14 atoms, 32 k-points, 175 bands, k·p interpolation between the k-points): 2.7 min on 4 vCPUs (Intel Xeon).", "r²SCAN+rVV10 single point with independent-particle optics (14 atoms, 32 k-points, 1 k-point for the optics, 41 empty bands): 93 s on 4 vCPUs (Intel Xeon).", "Together these used 24 vCPU-minutes."]}}